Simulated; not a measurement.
{"formula": "BaNd2FeS5", "space_group": "I4/mcm", "property": "shifts of the vibrations at Γ with pressure", "method": {"name": "harmonic modes at Γ, from force constants by displacements in r²SCAN, in cells with 1% less and more volume, with the shape and atoms relaxed, in the same magnetic order", "program": "Our DFT code, with our own scripts for the modes and their slopes", "known_error": "We haven't tested a magnet's slopes against measurement, but in 14 insulators without moments, half of 62 measured slopes, all under 10 cm⁻¹ per GPa, were met within 0.4."}, "notes": ["A Grüneisen parameter is −d ln ν/d ln V, and a slope is that times the frequency over the bulk modulus, both at zero pressure and 0 K.", "In our tests, two codes' Grüneisen parameters differed by up to 0.15 for lines above 170 cm⁻¹, and mostly by up to 0.4 for those from 90 to 150, and none under 90 was compared. For a line near 90 cm⁻¹ that pressure softens fast, they were −5.9 and −4.4.", "Polar modes are taken at their transverse frequencies.", "The magnetic order lowers the symmetry, and so splits some lines. Their means are given.", "Our tests of these vibrations against measurement had no crystal with a partly filled 4f shell in the core.", "The remaining notes are on the crystal's structure and ground state.", "Nd is calculated as trivalent, with its 4f electrons held in the core, so their moment and levels are left out. Its PAW file is pslibrary's, regenerated with an added f projector that was set by agreement with VASP.", "r²SCAN can choose the wrong magnetic order, or give one to a crystal that really has none."], "caution": "Some of these results are doubtful; see the notes after them.", "values": {"highest_mode_slope_cm-1_per_GPa": 15.6, "highest_mode_gruneisen_parameter": 2.39, "least_gruneisen_parameter_of_modes_from_50_cm-1": 0.7, "modes": [{"frequency_cm-1": 69, "symmetry": "A2g", "allowed_in": "neither Raman nor infrared", "gruneisen_parameter": 3.3, "slope_cm-1_per_GPa": 3.4, "kinetic_energy_and_motion": "Ba 89%"}, {"frequency_cm-1": 70, "symmetry": "Eg", "allowed_in": "Raman", "gruneisen_parameter": 2.7, "slope_cm-1_per_GPa": 2.9, "kinetic_energy_and_motion": "Ba 71%, Nd 28%"}, {"frequency_cm-1": 78, "symmetry": "Eu", "allowed_in": "infrared", "gruneisen_parameter": 2.8, "slope_cm-1_per_GPa": 3.3, "kinetic_energy_and_motion": "Ba 73%, Nd 25%"}, {"frequency_cm-1": 82, "symmetry": "B1g", "allowed_in": "Raman", "gruneisen_parameter": 2.5, "slope_cm-1_per_GPa": 3.0, "kinetic_energy_and_motion": "Nd 98%"}, {"frequency_cm-1": 82, "symmetry": "Eg", "allowed_in": "Raman", "gruneisen_parameter": 0.7, "slope_cm-1_per_GPa": 0.8, "kinetic_energy_and_motion": "Nd 49%, Ba 24%, Fe 19%"}, {"frequency_cm-1": 85, "symmetry": "A2u", "allowed_in": "infrared", "gruneisen_parameter": 3.1, "slope_cm-1_per_GPa": 4.0, "kinetic_energy_and_motion": "Ba 77%"}, {"frequency_cm-1": 89, "symmetry": "B1u", "allowed_in": "neither Raman nor infrared", "gruneisen_parameter": 1.7, "slope_cm-1_per_GPa": 2.2, "kinetic_energy_and_motion": "Nd 99%"}, {"frequency_cm-1": 99, "symmetry": "Eu", "allowed_in": "infrared", "gruneisen_parameter": 1.2, "slope_cm-1_per_GPa": 1.8, "kinetic_energy_and_motion": "Nd 84%"}, {"frequency_cm-1": 118, "symmetry": "A1u", "allowed_in": "neither Raman nor infrared", "gruneisen_parameter": 2.5, "slope_cm-1_per_GPa": 4.4, "kinetic_energy_and_motion": "S 100%"}, {"frequency_cm-1": 127, "symmetry": "A1g", "allowed_in": "Raman", "gruneisen_parameter": 1.9, "slope_cm-1_per_GPa": 3.5, "kinetic_energy_and_motion": "Nd 99%"}, {"frequency_cm-1": 128, "symmetry": "A2g", "allowed_in": "neither Raman nor infrared", "gruneisen_parameter": 2.2, "slope_cm-1_per_GPa": 4.2, "kinetic_energy_and_motion": "Nd 81%"}, {"frequency_cm-1": 129, "symmetry": "B2u", "allowed_in": "neither Raman nor infrared", "gruneisen_parameter": 2.5, "slope_cm-1_per_GPa": 4.9, "kinetic_energy_and_motion": "S 100%; turns FeS₄ groups"}, {"frequency_cm-1": 130, "symmetry": "B2g", "allowed_in": "Raman", "gruneisen_parameter": 0.7, "slope_cm-1_per_GPa": 1.4, "kinetic_energy_and_motion": "Nd 57%, Fe 27%, S 17%"}, {"frequency_cm-1": 131, "symmetry": "Eg", "allowed_in": "Raman", "gruneisen_parameter": 2.6, "slope_cm-1_per_GPa": 5.2, "kinetic_energy_and_motion": "S 62%, Fe 27%"}, {"frequency_cm-1": 134, "symmetry": "Eu", "allowed_in": "infrared", "gruneisen_parameter": 2.1, "slope_cm-1_per_GPa": 4.2, "kinetic_energy_and_motion": "S 41%, Fe 37%, Nd 20%"}, {"frequency_cm-1": 145, "symmetry": "Eu", "allowed_in": "infrared", "gruneisen_parameter": 2.5, "slope_cm-1_per_GPa": 5.4, "kinetic_energy_and_motion": "S 84%; stretches Nd–S"}, {"frequency_cm-1": 157, "symmetry": "Eg", "allowed_in": "Raman", "gruneisen_parameter": 2.0, "slope_cm-1_per_GPa": 4.8, "kinetic_energy_and_motion": "S 68%, Fe 18%"}, {"frequency_cm-1": 157, "symmetry": "A2u", "allowed_in": "infrared", "gruneisen_parameter": 1.6, "slope_cm-1_per_GPa": 3.8, "kinetic_energy_and_motion": "S 95%"}, {"frequency_cm-1": 159, "symmetry": "A2g", "allowed_in": "neither Raman nor infrared", "gruneisen_parameter": 1.1, "slope_cm-1_per_GPa": 2.6, "kinetic_energy_and_motion": "S 91%; turns FeS₄ groups"}, {"frequency_cm-1": 166, "symmetry": "B1g", "allowed_in": "Raman", "gruneisen_parameter": 1.8, "slope_cm-1_per_GPa": 4.5, "kinetic_energy_and_motion": "S 98%; bends FeS₄ groups"}, {"frequency_cm-1": 173, "symmetry": "B1u", "allowed_in": "neither Raman nor infrared", "gruneisen_parameter": 1.52, "slope_cm-1_per_GPa": 3.9, "kinetic_energy_and_motion": "S 100%; bends FeS₄ groups"}, {"frequency_cm-1": 176, "symmetry": "Eu", "allowed_in": "infrared", "gruneisen_parameter": 1.27, "slope_cm-1_per_GPa": 3.4, "kinetic_energy_and_motion": "S 62%, Fe 29%; bends FeS₄ groups"}, {"frequency_cm-1": 184, "symmetry": "A2u", "allowed_in": "infrared", "gruneisen_parameter": 1.55, "slope_cm-1_per_GPa": 4.3, "kinetic_energy_and_motion": "Nd 47%, S 29%, Fe 23%; stretches Nd–S"}, {"frequency_cm-1": 187, "symmetry": "Eg", "allowed_in": "Raman", "gruneisen_parameter": 1.03, "slope_cm-1_per_GPa": 2.9, "kinetic_energy_and_motion": "S 82%, Fe 16%; bends FeS₄ groups"}, {"frequency_cm-1": 193, "symmetry": "B2g", "allowed_in": "Raman", "gruneisen_parameter": 1.54, "slope_cm-1_per_GPa": 4.5, "kinetic_energy_and_motion": "Nd 42%, Fe 33%, S 25%; stretches Nd–S"}, {"frequency_cm-1": 216, "symmetry": "Eu", "allowed_in": "infrared", "gruneisen_parameter": 1.98, "slope_cm-1_per_GPa": 6.4, "kinetic_energy_and_motion": "S 93%; stretches Nd–S"}, {"frequency_cm-1": 223, "symmetry": "A1u", "allowed_in": "neither Raman nor infrared", "gruneisen_parameter": 1.14, "slope_cm-1_per_GPa": 3.8, "kinetic_energy_and_motion": "S 100%; bends FeS₄ groups"}, {"frequency_cm-1": 224, "symmetry": "A1g", "allowed_in": "Raman", "gruneisen_parameter": 1.09, "slope_cm-1_per_GPa": 3.7, "kinetic_energy_and_motion": "S 100%; bends FeS₄ groups"}, {"frequency_cm-1": 225, "symmetry": "B2g", "allowed_in": "Raman", "gruneisen_parameter": 0.82, "slope_cm-1_per_GPa": 2.8, "kinetic_energy_and_motion": "S 81%, Fe 18%; bends FeS₄ groups"}, {"frequency_cm-1": 231, "symmetry": "A2u", "allowed_in": "infrared", "gruneisen_parameter": 1.24, "slope_cm-1_per_GPa": 4.3, "kinetic_energy_and_motion": "S 78%, Fe 22%; bends FeS₄ groups"}, {"frequency_cm-1": 254, "symmetry": "Eu", "allowed_in": "infrared", "gruneisen_parameter": 1.41, "slope_cm-1_per_GPa": 5.4, "kinetic_energy_and_motion": "S 97%; stretches Nd–S"}, {"frequency_cm-1": 349, "symmetry": "B1u", "allowed_in": "neither Raman nor infrared", "gruneisen_parameter": 1.27, "slope_cm-1_per_GPa": 6.7, "kinetic_energy_and_motion": "S 99%; stretches Fe–S symmetrically"}, {"frequency_cm-1": 356, "symmetry": "Eg", "allowed_in": "Raman", "gruneisen_parameter": 1.61, "slope_cm-1_per_GPa": 8.6, "kinetic_energy_and_motion": "S 79%, Fe 21%; stretches Fe–S antisymmetrically"}, {"frequency_cm-1": 372, "symmetry": "Eu", "allowed_in": "infrared", "gruneisen_parameter": 1.41, "slope_cm-1_per_GPa": 7.8, "kinetic_energy_and_motion": "S 83%, Fe 16%; stretches Fe–S antisymmetrically"}, {"frequency_cm-1": 375, "symmetry": "A1g", "allowed_in": "Raman", "gruneisen_parameter": 1.12, "slope_cm-1_per_GPa": 6.3, "kinetic_energy_and_motion": "S 99%; stretches Fe–S symmetrically"}, {"frequency_cm-1": 392, "symmetry": "B2g", "allowed_in": "Raman", "gruneisen_parameter": 1.27, "slope_cm-1_per_GPa": 7.5, "kinetic_energy_and_motion": "S 78%, Fe 22%; stretches Fe–S antisymmetrically"}, {"frequency_cm-1": 436, "symmetry": "A2u", "allowed_in": "infrared", "gruneisen_parameter": 2.39, "slope_cm-1_per_GPa": 15.6, "kinetic_energy_and_motion": "S 64%, Fe 35%; stretches Fe–S antisymmetrically"}], "bulk_modulus_GPa": 67, "percent_change_of_axes_for_1_percent_of_volume": {"a": 0.33, "c": 0.33}}, "structure": {"cell": {"a": 7.89, "c": 13.5}, "sites": [["Ba", "4a", 0, 0, 0.25], ["Nd", "8h", 0.1619, 0.6619, 0], ["Fe", "4b", 0, 0.5, 0.25], ["S", "4c", 0, 0, 0], ["S", "16l", 0.1484, 0.6484, 0.3643]], "relaxed_in": "r²SCAN", "starting_structure": "a calculated one from the Materials Project"}, "ground_state": {"method": "r²SCAN", "program": "our DFT code", "energy_above_hull_meV_per_atom": 17, "magnetic_order_without_4f_moments": "antiferromagnetic"}, "notes_on_the_results": {"notes": ["Its harmonic spectrum, by frozen waves, isn't settled, since shifts of the atoms by about 0.003 Å changed the energy or the moments by more than harmonic forces allow. So its stability isn't known, and the same may have spoilt the numbers here.", "The remaining notes are on the crystal's structure and ground state.", "Calculated moments can open a gap as narrow as this crystal's in one that is really a metal, as r²SCAN's do in TaSe₂, though a real gap may also be wider."]}, "run_times": {"this_property": ["Our DFT code, r²SCAN relaxation in a fixed cell, 6 runs (36 atoms, 60 k-points, spin-polarised): from 49 s (1 step) to 1.8 min (4 steps) on 16 vCPUs (AMD EPYC), summing to 7.9 min.", "Our DFT code, r²SCAN finite-difference Γ-point phonons with their ground state, 3 runs (36 atoms, 60 k-points, spin-polarised): 2.5 to 3.1 h each on 16 vCPUs (Intel Xeon), summing to 8.7 h.", "Together these used 142 vCPU-hours."]}}